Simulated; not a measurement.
{"formula": "Ti", "space_group": "P6_3/mmc", "property": "dilute substitutional solute", "of": {"solute": "Fe"}, "method": {"name": "r²SCAN supercell, relaxed in a fixed cell and corrected for its strain", "program": "dft", "known_error": "In pure non-magnetic metals, plain r²SCAN missed 22 measured heats of solution by 0.13 eV on average and up to 0.5, 32 changes of volume by 0.6 Å³ and up to 3.8, with transition metals' the worst, and 18 bindings with a vacancy by 0.07 eV and up to 0.2, and all three heats at saturation were 0.3 to 0.7 eV too high."}, "notes": ["One atom of Fe took the place of one of Ti in a supercell of 48 atoms that repeats every 9.3 Å, and the atoms were relaxed in the fixed cell.", "No site between the atoms was calculated. Each relaxation kept its starting symmetry, so a lower form with less would have been missed. Zero-point motion and the entropy of vibrations are left out.", "The remaining notes are on the crystal's structure and ground state.", "A real form can lie above another if it is made at high pressure or temperature. DFT can also misrank two forms, as r²SCAN puts rutile above anatase, and hcp Co above bcc."], "caution": "The crystal's structure or ground state is in some doubt; see the notes after the results.", "values": {"replaces": "Ti", "heat_of_solution_from_its_element_eV": 0.47, "heat_of_solution_at_saturation_eV": 0.93, "change_of_volume_Å3_per_solute_atom": -5.2, "solute_moment_μB": 3.0}, "structure": {"cell": {"a": 2.936, "c": 4.638}, "sites": [["Ti", "2c", "1/3", "2/3", 0.25]], "relaxed_in": "r²SCAN", "starting_structure": "a measured one from the Crystallography Open Database"}, "ground_state": {"method": "r²SCAN", "program": "dft", "energy_above_hull_meV_per_atom": 22, "magnetic_order": "none"}, "notes_on_the_results": {"notes": ["Its heat of solution is 0.47 eV, counted from ferromagnetic bcc Fe (space group Im-3m). At saturation the heat is 0.93 eV, with a chemical potential, counted from the element at 0 K, of −0.46 eV for Fe, in equilibrium with solid TiFe from the Materials Project. The higher that is, the less dissolves. r²SCAN puts the magnetic metal Fe too low in energy beside many of its compounds, so a heat that is counted from it may be some tenths of an eV too high, above all where the solute loses its moment.", "Relaxing moves the nearest atoms: 12 Ti by 0.04 Å inwards on average. By the cell's stress and the host's bulk modulus, each atom of Fe would shrink the crystal by 5.2 Å³, or 30% of a mean atom's volume. The Fe has a moment of 3.04 μB. A real solute's may fluctuate or be screened, which this calculation can't show, and its size and heat depend on it. The cell has a net moment of 4.06 μB, along the solute's. The host's largest moments, up to 0.17 μB, are on 6 Ti at 2.9 Å, 1 Ti at 4.6 Å and 3 Ti at 5.1 Å from the solute's site.", "The remaining notes are on the crystal's structure and ground state.", "The crystal lies 22 meV per atom above another structure of this formula, one from the Materials Project in space group P6/mmm."]}, "run_times": {"this_property": ["Choice of a supercell: 3 s on 16 vCPUs (AMD EPYC).", "r²SCAN single point, 3 runs (2 atoms, 6,048 k-points): 6 to 9 s each on 4 vCPUs (AMD EPYC), summing to 24 s.", "r²SCAN single point, 2 runs (48 atoms, spin-polarised): 86 s (3×3×3 k-mesh) and 5.3 min (252 k-points) on 16 vCPUs (AMD EPYC).", "r²SCAN relaxation in a fixed cell, 3 runs (48 atoms, 3×3×3 k-mesh): from 29 s (3 steps) to 93 s (spin-polarised, 5 steps) on 16 vCPUs (AMD EPYC), summing to 2.9 min.", "Together these used 2.6 vCPU-hours.", "Its runs, timed or not, include those on the perfect crystal, but not any shared ones behind its elements' energies and its competing phases."]}}